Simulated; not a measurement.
{"formula": "Mg2ZnTe3", "space_group": "Cc", "property": "Seebeck coefficient against doping and temperature", "of": {"carriers": "electrons"}, "method": {"name": "Boltzmann equation at a constant relaxation time, on r²SCAN's bands with spin–orbit coupling and without rVV10", "program": "The DFT code and BoltzTraP2 26.3.1"}, "notes": ["BoltzTraP2 interpolated the bands from 198 k-points that symmetry leaves distinct, and misses further points near the edges by about 2 meV.", "Each mass is that of one parabolic band with as many electrons and the same conductivity or Seebeck coefficient.", "The values without an axis are for grains of all orientations side by side. In so low a symmetry the axes are the conductivity's principal ones, which are found anew at each doping and temperature.", "While one sign of carrier conducts, the coefficient depends on how the relaxation time changes with energy, and not on its length. The second set of values has scattering in proportion to the density of states, which in doped crystals missed measurements by more, nearly always falling short, and sometimes had the wrong sign.", "Doping only moves the Fermi level in the static crystal's bands, which is crude at 10²¹ per cm³. Phonon drag and polarons are left out, and whether the crystal can be so doped or so heated isn't calculated.", "The remaining notes are on the crystal's structure and ground state.", "The gap in r²SCAN+rVV10 is typically 20 to 30% too narrow, by our tests.", "With spin–orbit coupling a gap in r²SCAN+rVV10 is usually too narrow, so it needn't be nearer the real one than the gap without."], "caution": "Some of these results are doubtful; see the notes after them.", "structure": {"cell": {"a": 7.737, "b": 13.444, "c": 7.714, "beta": 109.17}, "sites": [["Mg", "4a", 0, 0.0841, 0], ["Mg", "4a", 0.0006, 0.253, 0.5006], ["Zn", "4a", 0.0012, 0.4199, 0.0014], ["Te", "4a", 0.3633, 0.4159, 0.1189], ["Te", "4a", 0.3799, 0.2421, 0.6199], ["Te", "4a", 0.3824, 0.077, 0.1364]], "relaxed_in": "r²SCAN+rVV10", "starting_structure": "a calculated one from the Alexandria database"}, "values": {"net_doping_per_cm3": [1e+18, 1e+19, 1e+20, 1e+21], "seebeck_coefficient_microvolt_per_K": {"300 K": [-276, -108, -58, -54], "600 K": [-378, -197, -125, -94], "900 K": [-491, -307, -195, -124]}, "seebeck_coefficient_with_scattering_by_density_of_states_microvolt_per_K": {"300 K": [-225, -70, 43, -5], "600 K": [-311, -129, 10, 41], "900 K": [-380, -190, -33, 54]}, "seebeck_coefficient_by_axis_microvolt_per_K": {"best conducting": {"300 K": [-276, -109, -66, -63], "600 K": [-382, -203, -143, -108], "900 K": [-510, -327, -219, -139]}, "second": {"300 K": [-275, -108, -53, -47], "600 K": [-375, -194, -112, -84], "900 K": [-479, -293, -174, -114]}, "third": {"300 K": [-275, -108, -54, -45], "600 K": [-375, -194, -117, -80], "900 K": [-482, -297, -182, -106]}}, "conductivity_over_relaxation_time_1e18_per_ohm_m_s": {"300 K": [0.15, 1.4, 9.7, 48], "600 K": [0.13, 1.3, 8.5, 45], "900 K": [0.1, 0.95, 7.0, 41]}, "conductivity_over_relaxation_time_by_axis_1e18_per_ohm_m_s": {"best conducting": {"300 K": [0.16, 1.5, 11, 66], "600 K": [0.14, 1.3, 9.9, 63], "900 K": [0.11, 1.1, 8.5, 59]}, "second": {"300 K": [0.15, 1.4, 9.2, 40], "600 K": [0.13, 1.2, 7.9, 36], "900 K": [0.095, 0.9, 6.3, 33]}, "third": {"300 K": [0.14, 1.3, 8.9, 38], "600 K": [0.13, 1.2, 7.7, 35], "900 K": [0.093, 0.88, 6.2, 31]}}, "fermi_level_above_the_conduction_band_bottom_eV": {"300 K": [-0.01, 0.08, 0.32, 0.49], "600 K": [-0.09, 0.05, 0.26, 0.48], "900 K": [-0.21, -0.03, 0.19, 0.44]}, "conductivity_mass_in_electron_masses": {"300 K": [0.19, 0.2, 0.29, 0.59], "600 K": [0.21, 0.22, 0.33, 0.63], "900 K": [0.28, 0.3, 0.4, 0.69]}, "seebeck_mass_in_electron_masses": {"300 K": [0.18, 0.18, 0.43, 1.8], "600 K": [0.2, 0.22, 0.51, 1.7], "900 K": [0.33, 0.36, 0.66, 1.6]}, "highest_power_factor_over_relaxation_time_1e10_W_per_m_K2_s": {"300 K": 15, "600 K": 40, "900 K": 63}, "doping_at_that_power_factor_per_cm3": {"300 K": 8e+20, "600 K": 9e+20, "900 K": 1e+21}, "seebeck_coefficient_at_that_power_factor_microvolt_per_K": {"300 K": -60, "600 K": -99, "900 K": -124}, "with_a_coefficient_of_at_least_100_microvolt_per_K": {"highest_power_factor_over_relaxation_time_1e10_W_per_m_K2_s": {"300 K": 1.7, "600 K": 40}, "doping_at_that_power_factor_per_cm3": {"300 K": 7e+18, "600 K": 8e+20}, "seebeck_coefficient_at_that_power_factor_microvolt_per_K": {"300 K": -134, "600 K": -101}}, "gap_of_these_bands_eV": 2.4}, "ground_state": {"method": "r²SCAN+rVV10", "program": "dft", "energy_above_hull_meV_per_atom": 14, "magnetic_order": "none"}, "notes_on_the_results": {"notes": ["The bands have a gap of 2.40 eV, against a gap of 2.65 eV without spin–orbit coupling.", "Within 0.3 eV of their bottom, the conduction bands have minima at Γ (one valley).", "The highest power factor is sought among the dopings of 10¹⁷ to 10²¹ per cm³ that give the coefficient the carriers' own sign, and leave the Fermi level within 0.5 eV of the gap. At 900 K it is still rising at one of those limits. At 300 and 600 K its coefficient is under 100 μV/K in size, so the carriers' own conduction of heat would leave a poor thermoelectric."], "on_the_method": {"known_error": "In our only tests with gaps over 1 eV in r²SCAN, on three oxides and TiCoSb, whose gaps reach 2.2 eV, it fell short of all 14 measured coefficients, typically by a third."}}, "run_times": {"this_property": ["r²SCAN single point, 2 runs (12 atoms): 28 s (3×3×3 k-mesh) and 40 s (5×5×5 k-mesh) on 4 vCPUs.", "r²SCAN single point with band energies, 2 runs (12 atoms, 3×3×3 k-mesh): 19 s (bands at 5 k-points) and 2.6 min (bands at 80 k-points) on 4 vCPUs.", "r²SCAN+SOC single point with band energies, 3 runs (12 atoms, 3×3×3 k-mesh): from 41 s (bands at 32 k-points) to 2.2 min (bands at 163 k-points) on 16 vCPUs (AMD EPYC), summing to 3.7 min.", "BoltzTraP2, band interpolation and Boltzmann transport (12 atoms, 22 bands, 198 irreducible k-points): 5 s on 4 vCPUs (AMD EPYC).", "BoltzTraP2, band interpolation and search for valleys (12 atoms, 22 bands, 198 irreducible k-points): 2 s on 4 vCPUs (AMD EPYC).", "Together these used 76 vCPU-minutes."]}}